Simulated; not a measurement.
{"series": "N in place of O in the middle of the oxide, for monoclinic ZrO₂ between electrodes, by the electrode", "what_changes": "the electrode", "about": "These values are gathered from the members' own records, and the series may have further members that aren't given here. A pair of members is compared in the methods that have both. The methods disagree on it if two put it in opposite orders, each by more than any stated margin, and it's otherwise too close to tell if one is within that margin. Signs are counted likewise. A percentage is null where the mean size is within the margin. Agreement between methods doesn't show that they're right.", "quantities": [{"quantity": "the formation energy at the electrode's Fermi level, with atoms from their elements, in eV", "methods_and_checks": ["Plane-wave PAW DFT, with waves that fade out about a cutoff of 510 eV and end at 561, a shifted 2×2×1 k-mesh and 0.2 eV of Gaussian smearing, extrapolated to none. The meta-GGA r²SCAN relaxed all the atoms, and so did the screened hybrid HSE06 for a defect that was put over 3.5 Å into the oxide. The other values, with the meta-GGA LAK's and the GGA PBEsol's, are single points on r²SCAN's structures. Each functional's last run had a search for lower electronic states, and a free spin unless a note says otherwise. A hybrid gives the oxide the widest gap of these, and is the least suited to the metal. Against 10 measured barriers for electrons, in stacks with stoichiometric interfaces, HSE06 was 1.34 eV off on average (42% of their size), mostly too low. That failed our check, as it did no better between like cases than predicting no change. Against 8 measured barriers for electrons, in stacks with oxidised interfaces, HSE06 was 0.80 eV off on average (25% of their size), mostly too low. That failed our check, as it did no better between like cases than predicting no change. A defect's shift of the barrier had the measured sign in 9 of 9 cases in HSE06, as a median over sites, though 7 of those medians were under 0.1 eV. No formation energy or size of a shift was checked. The members also differ in their sites' own bonding. Each stack has its own density, of 6 to 11 × 10¹³ defects per cm², and no energy is corrected to a lone defect."], "members": [{"member": "TiN(001) with 5.5 more O per nm², on the oxide's (010) face, 10.0 Å from the electrode's outer plane at interface 1, in the monoclinic ZrO₂, where O199 had three Zr", "note": "Its charge state is −1 in HSE06, LAK and r²SCAN.", "HSE06": 4.05, "LAK": 4.18, "r²SCAN": 4.16}, {"member": "TiN(001), on the oxide's (010) face, 9.8 Å from the electrode's outer plane at interface 1, in the monoclinic ZrO₂, where O199 had three Zr", "note": "Its charge state is −1 in HSE06, LAK and r²SCAN. The electrode has drawn O outwards, so that the oxide's outer layers are rebuilt and have O vacancies of their own. This stack's scavenging energies on an inner site of N are for the electrode's middle plane. ", "HSE06": 3.0, "LAK": 3.03, "r²SCAN": 3.04}], "agreement": {"margin": 0.05, "all methods": {"on_each_member's_sign": {"agree": 2, "disagree": 0}, "on_each_pair's_order": {"agree": 1, "disagree": 0}}, "LAK against HSE06": {"on_each_member's_sign": {"agree": 2, "disagree": 0}, "on_each_pair's_order": {"agree": 1, "disagree": 0}, "mean_difference": 0.08, "mean_absolute_difference_as_percent_of_the_mean_size": 2.3, "mean_absolute_difference_in_changes_between_members_as_percent_of_their_mean_size": 9.5}, "r²SCAN against HSE06": {"on_each_member's_sign": {"agree": 2, "disagree": 0}, "on_each_pair's_order": {"agree": 1, "disagree": 0}, "mean_difference": 0.075, "mean_absolute_difference_as_percent_of_the_mean_size": 2.1, "mean_absolute_difference_in_changes_between_members_as_percent_of_their_mean_size": 6.7}}}]}